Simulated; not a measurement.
{"formula": "Cs2Sn(NH2)6", "space_group": "P-3", "property": "point defect", "of": {"defect": "Sb on Sn's site"}, "method": {"name": "r²SCAN+rVV10 supercell at one k-point, searched from several starting structures in PBEsol, corrected for its size, and set against HSE06's band edges", "program": "VASP 6.6.1, with our DFT code for the band edges and the permittivity, and pydefect 0.10.1 for the correction"}, "notes": ["Charges from +1 to −1 were calculated, in a supercell of 126 atoms whose images lie 11.9 Å apart. There, at one mean-value k-point, away from Γ, VASP relaxed eleven defect structures with PBEsol, and then, with r²SCAN+rVV10, the best at each charge that the defect held. A relaxation stops, often at its first step in the second functional, once it is predicted to gain under 4 meV more in the first or 8 meV in the second, and that gain is counted. One that runs out of steps may have up to 50 meV left. The size correction (after Kumagai and Oba) uses a static permittivity of 5.7 to 6.5 by axis.", "The remaining notes are on the crystal's structure and ground state.", "The gap in r²SCAN+rVV10 is typically 20 to 30% too narrow, by our tests."], "caution": "Some of these results are doubtful; see the notes after them.", "values": {"host_band_gap_eV": 4.25, "stable_charges": null, "transition_levels": [{"charges": "+1/0", "above_valence_band_eV": null, "below_conduction_band_eV": null}, {"charges": "0/-1", "above_valence_band_eV": null, "below_conduction_band_eV": null}], "formation_energy_with_fermi_level_at_valence_band_top_eV": {"+1": -1.0, "0": null, "-1": 5.61}, "formation_energy_with_fermi_level_in_mid_gap_eV": null, "growth_for_these_energies": {"chemical_potentials_from_elements_at_0_K_eV": {"Sb": -0.47, "Sn": -0.09}, "in_equilibrium_with": ["solid Cs₄Sn₂₃ from the Materials Project", "solid NH₃ from the Materials Project", "solid Cs(NH₃)NH₂ from the Materials Project", "solid Cs₂SnSb (structure by analogy)"]}, "unpaired_electrons": {"+1": 0, "0": 1, "-1": 0}}, "structure": {"cell": {"a": 6.869, "c": 5.554}, "sites": [["Cs", "2d", "1/3", "2/3", 0.2402], ["Sn", "1a", 0, 0, 0], ["N", "6g", 0.1071, 0.3028, 0.7824], ["H", "6g", 0.0682, 0.2584, 0.6064], ["H", "6g", 0.1269, 0.7226, 0.7853]], "relaxed_in": "r²SCAN+rVV10", "starting_structure": "a calculated one from the Materials Project"}, "ground_state": {"method": "r²SCAN+rVV10", "program": "our DFT code", "energy_above_hull_meV_per_atom": 0, "magnetic_order": "none"}, "notes_on_the_results": {"notes": ["Aligned by the mean electrostatic potential, HSE06's valence-band top lies 0.59 eV below r²SCAN+rVV10's, and its conduction-band bottom 0.28 eV above r²SCAN+rVV10's, whose gap is 3.38 eV with the supercell's settings. These values leave out spin–orbit coupling, which narrows the ground state's gap by 0.03 eV. Unless it is said below, a deep level stays put while those edges move, so its depth changes by that edge's shift.", "The charges' crossing (+1/−1) lies 3.31 eV above the valence-band top.", "At a charge of +1, it has 6 N at 2.11 Å, where Sn had 6 N at 2.19 Å. At a charge of −1, it has 5 N at 2.13 to 2.48 Å, where Sn had 6 N at 2.19 Å (of which 1 N is now 3.37 Å away), and one N atom has moved 1.2 Å away from the defect's site. At a charge of 0 the defect has the localised electron. 33% of its orbital is on one Sb, with 60% in all on six N nearby. The Sb's 6 bonds to N, of 2.11 Å, lengthen by 0.17 Å.", "By these energies the crystal can't form from H₂ and N₂ at 1000 K and 1 bar (−0.71 eV for H and −1.03 eV for N), so the growth that needs the least of those gases is taken, whether or not it is the best.", "The following capture's numbers are only for information, and aren't settled, since the energy of one of its two charges isn't. At a charge of 0 the defect can capture a hole from the valence-band top, which frees 2.96 eV. The atoms then move, by 3.3 amu^½ Å in mass-weighted distance, and give 1.33 eV to phonons, so the emission peaks at 1.63 eV. Of that relaxation, 0.27 eV is the correction for the cell's size, mostly for the ions' polarisation beyond it. The motion and its forces are only those within the cell. By the forces that set off that motion, the phonons' mean energy is 49 meV, and so the Huang–Rhys factor is 27. That makes the band 0.60 eV wide at half its height in the cold, and 0.70 eV at 300 K. The two states' parabolas cross 0.50 eV up, which is the classical barrier to capture without light. Any error in HSE06's gap passes into these energies.", "At a charge of 0 the electron is loosely trapped. In our tests such ones came out up to 1.1 eV deeper than in HSE06, so that charge's energy and levels aren't settled. That charge may be the lowest in mid-gap, so the energy there isn't settled.", "These numbers aren't settled, and are only for information. The charges that came out stable are +1, 0 and −1. With the Fermi level at the valence-band top, the formation energy came out at 1.97 eV at a charge of 0. A localised carrier's energy is from an orbital of the distorted cell without it, and moves with its band edge from r²SCAN to HSE06. Counted from the valence-band top, the runs put the level (+1/0) at 2.96 eV and the level (0/−1) at 3.65 eV. In mid-gap the formation energy came out at 1.13 eV.", "With the Fermi level less than 1.00 eV above the valence-band top its energy is below zero, so it would form until it had pushed the Fermi level back.", "Only the nearest neighbours are listed, so longer bonds may be left out. HSE06 often makes so wide a gap too narrow, by a few tenths of an eV or, in the widest, by over 2 eV, so levels may lie further from one edge or both than is given, and one just inside the true gap may be missed. The edges' error also passes into the formation energies of charged states, and of those with a shallow or localised carrier."], "on_the_method": {"known_error": "Twenty donors' levels were 0.15 eV from measured ones on average, but the seven deeper than 0.1 eV were 0.4 off and the worst 1.4; formation energies were 0.5 eV off for Schottky and Frenkel pairs, nearly all in halides, and a like calculation of neutral oxygen vacancies was 0.8 eV off."}}, "run_times": {"this_property": ["Our DFT code, r²SCAN single point (21 atoms, 4×4×4 k-mesh): 10 s on 4 vCPUs (AMD EPYC).", "Our DFT code, r²SCAN single point (21 atoms, 180 k-points): 7 s on 16 vCPUs (AMD EPYC).", "Our DFT code, r²SCAN single point with band energies (21 atoms, 4×4×4 k-mesh, bands at 62 k-points): 8 s on 16 vCPUs (AMD EPYC).", "Our DFT code, r²SCAN single point with band energies (21 atoms, 4×4×4 k-mesh, bands at 3 k-points): 8 s on 4 vCPUs (AMD EPYC).", "Our DFT code, HSE06 single point (21 atoms, 36 k-points): 24 s on 16 vCPUs (AMD EPYC).", "Our DFT code, r²SCAN single point with band energies (21 atoms, 96 k-points, bands at 4 k-points): 12 s on 4 vCPUs (Intel Xeon).", "Our DFT code, r²SCAN DFPT Γ-point phonons, permittivity and Born charges with their ground state (21 atoms, 4×4×4 k-mesh, further k-points of its own for the field's response): 22 s on 16 vCPUs (AMD EPYC).", "pydefect, finite-size charge corrections, 16 runs: 2 to 3 s each on 4 vCPUs (AMD EPYC), summing to 41 s.", "Its runs, timed or not, include those on the perfect crystal, and any on an element, but not those behind its hull of competing phases."]}}